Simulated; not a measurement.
{"formula": "Na3Li3Mn2(CO3)2(PO4)2", "space_group": "P1", "property": "effective masses", "method": {"name": "r²SCAN+U without spin–orbit coupling or phonons, as the bare bands' conductivity masses, averaged over each edge's carriers at 300 K", "program": "The DFT code and BoltzTraP2 26.3.1"}, "notes": ["A carrier's mass is the harmonic mean over directions.", "The distance to the next band is the least at one k-point, among the states within 0.1 eV of the edge.", "The moments are held in their order, which a real crystal may have lost at 300 K. Another order, even of nearly the same energy, can halve or double a heavy mass.", "Values are capped at 50 mₑ. A heavier mass is only rough, and the interpolation's noise can make it far too light.", "These masses can depend strongly on the U, and with the same U two codes differed by a quarter in one of our tests. Real carriers in such a crystal may hop as small polarons, which are left out.", "The remaining notes are on the crystal's structure and ground state.", "In our tests on oxides of divalent Mn or Ni, the gap in r²SCAN with a U was mostly too narrow, by up to 1.8 eV.", "r²SCAN+U can choose the wrong magnetic order, or give one to a crystal that really has none."], "caution": "Some of these results are doubtful; see the notes after them.", "values": {"electron_mass_mₑ": 0.63, "electron_masses_by_direction_mₑ": {"at 15° from the normal to the bc plane": 0.57, "at 15° from c": 0.63, "at 4° from b": 0.71}, "electron_density_of_states_mass_mₑ": 0.62, "effective_density_of_conduction_states_at_300_K_per_cm3": 1.2e+19, "distance_to_the_next_conduction_band_of_its_spin_eV": 0.68, "hole_mass_mₑ": "over 50", "hole_masses_by_direction_mₑ": {"at 19° from [01−1]": "over 50", "at 5° from [011]": "over 50", "at 9° from the normal to the bc plane": "over 50"}, "hole_density_of_states_mass_mₑ": 15, "effective_density_of_valence_states_at_300_K_per_cm3": 1.5e+21, "distance_to_the_next_valence_band_of_its_spin_eV": 0.16}, "structure": {"cell": {"a": 5.031, "b": 6.685, "c": 8.699, "alpha": 88.9, "beta": 86.42, "gamma": 89.24}, "sites": [["Na", "1a", 0, 0, 0], ["Na", "1a", 0.0018, 0.5094, 0.0073], ["Na", "1a", 0.5364, 0.507, 0.5041], ["Li", "1a", 0.0414, 0.2326, 0.3575], ["Li", "1a", 0.4696, 0.7683, 0.1497], ["Li", "1a", 0.5325, 0.0321, 0.5209], ["Mn", "1a", 0.0524, 0.7711, 0.6082], ["Mn", "1a", 0.4935, 0.2546, 0.8937], ["C", "1a", 0.5546, 0.2438, 0.2111], ["C", "1a", 0.947, 0.7712, 0.3047], ["P", "1a", 0.5496, 0.7584, 0.8455], ["P", "1a", 0.9981, 0.2593, 0.6576], ["O", "1a", 0.0577, 0.4516, 0.5619], ["O", "1a", 0.1001, 0.2648, 0.8202], ["O", "1a", 0.1287, 0.0886, 0.5606], ["O", "1a", 0.1993, 0.7625, 0.3187], ["O", "1a", 0.3047, 0.2476, 0.1891], ["O", "1a", 0.4416, 0.7651, 0.6843], ["O", "1a", 0.4505, 0.9365, 0.9458], ["O", "1a", 0.4613, 0.5708, 0.9406], ["O", "1a", 0.6425, 0.2355, 0.347], ["O", "1a", 0.6921, 0.2278, 0.6748], ["O", "1a", 0.7247, 0.2493, 0.0934], ["O", "1a", 0.7875, 0.7958, 0.426], ["O", "1a", 0.8571, 0.762, 0.8263], ["O", "1a", 0.8482, 0.7549, 0.1731]], "relaxed_in": "r²SCAN+U (U = 1.7 eV on Mn)", "starting_structure": "a calculated one from the Materials Project"}, "ground_state": {"method": "r²SCAN+U", "program": "dft", "energy_above_hull_meV_per_atom": 30, "magnetic_order": "antiferromagnetic"}, "notes_on_the_results": {"notes": ["Holes: 50 mₑ at 19° from [01−1], 52 at 5° from [011] and 520 at 9° from the normal to the bc plane, with a harmonic mean of 73. Their density-of-states mass, with all bands and valleys, is 15.3 mₑ. At the edge's own wavevector, the next band of its spin lies 0.19 eV lower. Among the states within 0.1 eV of the edge, that vertical distance falls to about 0.16 eV.", "The magnetic cell is twice as large as the crystal's primitive cell. That folds the bands, so the next band can be the same one, brought from another wavevector."], "on_the_method": {"known_error": "We have no test on magnets or on bands as narrow as its holes', whose masses depend strongly on the functional and the U, and whose real carriers often hop as small polarons."}}, "run_times": {"this_property": ["r²SCAN+U single point with band energies, 5 runs (52 atoms, 72 k-points, spin-polarised): from 3.3 min (bands at 50 k-points) to 19 min (bands at 320 k-points) on 16 vCPUs (Intel Xeon), summing to 53 min.", "BoltzTraP2, band interpolation and Boltzmann transport (52 atoms, 8 bands, 389 irreducible k-points): 6 s on 4 vCPUs (Intel Xeon).", "Together these used 14 vCPU-hours."]}}